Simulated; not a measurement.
{"defect": "a vacancy of O", "passivant": "Se", "place": "0.2 Å into the amorphous InGaZnO₄ from interface 1, amorphous InGaZnO₄ under amorphous Al₂O₃", "stack": "amorphous Al₂O₃ on amorphous InGaZnO₄", "series": ["the passivants of one O vacancy (at O216, a vacancy of O) in a stack of amorphous Al₂O₃ on amorphous InGaZnO₄, by the passivant"], "model": "The clean cell has 270 atoms and is 11.0 × 11.0 Å in the plane. It repeats 14 Å of amorphous InGaZnO₄ and 11 Å of amorphous Al₂O₃, with no vacuum. The periodic stack has 14 Å of amorphous InGaZnO₄ and 11 Å of amorphous Al₂O₃, with two abrupt interfaces and no hydrogen. Both glasses were melted and quenched together, with walls to keep their cations from mixing, on the learned potential NEP89, and then annealed on the learned potential PET-MAD, while a restraint kept the layers from polarising along the normal. This one was chosen from 8 that r²SCAN relaxed, by their energies, gaps, built-in fields and odd coordinations. r²SCAN aged it by keeping whichever of 630 local disturbances lowered it, and relaxed its atoms and its period at a fixed area. The disorder of so small a cell leaves a built-in field of about 0.4 V/nm in the amorphous InGaZnO₄, in r²SCAN. It is one model of many possible local structures.", "method": "Plane-wave PAW DFT in our DFT code, with waves that fade out about a cutoff of 510 eV and end at 561, the one k-point (¼, ¼, ¼) and 0.01 eV of Gaussian smearing. The meta-GGA r²SCAN and the screened hybrid HSE06 each relaxed all the atoms, at a fixed lattice. The learned potential PET-MAD, which knows no charge, relaxed 54 starts of the bare defect and 50 with the passivant, and proposed their forms. Rough neutral single points, and then the relaxed states' orbitals, suggested which charges could be stable with the Fermi level between about 0.0 and 4.2 eV on HSE06's scale below. No charge past ±4 was tried, nor past ±2 in a cell that differs from the clean one only by an O atom or an added H. This case is an exception, as its search went on to +6. r²SCAN relaxed the likeliest forms, and any that were built by rule, with the charge +2, +1 or 0 when bare and +6, +5, +4, +3, +2, +1 or 0 with the passivant. In each charge that the bare defect or the passivated one held, it also relaxed any new form among the lowest two that another learned potential found from those forms and 32 or more distortions. For the bare and the passivated defect that search had two rounds, whose starts and forms are counted together, repeats included. The second had more and other distortions, and handed up to twice as many forms to r²SCAN. In the end, in the model of the images, one Gaussian and its dipole were replaced, unless that gave a lower energy, by three Gaussian charges of either sign, at the defect's centre and 4 Å above and below it, which add up to its own and are fitted to the far atoms' potential. The forms were then ranked again. HSE06 relaxed the lowest of them, and further starts. Each charge's lowest state was then solved again with a free spin and a search for lower electronic states. A charge counts only if it stays at the defect, and its periodic images are removed by this study's own solution of Komsa and Pasquarello's model for layered dielectrics. The single points are only of the charges that HSE06 holds. So small a cell can't show a shallow level. A layer's band edges are calculated apart, in the same functional on a k-mesh, and lined up by the potential at its inner atoms. They are the bulk material's, and lack a thin layer's confinement, though a monolayer's are those of the lone sheet. A crystal's have r²SCAN's shift from spin–orbit coupling, which nothing else has, and a glass's lie in the tails of its bands. No energy has vibrations or temperature.", "known_errors": "Against 10 measured activation energies of H₂'s reaction with dangling bonds and of the H's loss, with zero-point terms, HSE06 was 0.35 eV off on average (16% of their size). That missed our marks, but beat predicting no change between like cases. The others' mean misses were: HISS 0.36 eV (17%), r²SCAN 0.39 eV (18%). At the Si and Ge of a channel, its barriers counted from H₂ in the gas were on average 0.33 eV too low (21%), and its energies to free an H atom 0.48 eV too high (18%). Some of the measured barriers count from H₂ dissolved in the oxide, which could move that first error by 0.1 eV (6%) either way. Those are all in Si, SiGe, SiC or SiO₂, and no other material's, passivant's or step's energy was checked. r²SCAN's anharmonic X–H stretches were on average 2.6% from 12 measured ones, some of them on free surfaces. That failed our check, as it did no better between like cases than predicting no change. Against 10 measured levels of dangling bonds at Si and SiC under SiO₂, HSE06 was 0.58 eV off on average (28% of the gap). That failed our check, as it did no better between like cases than predicting no change. On Si its +1/0 levels were on average 0.31 eV too low (28%), and its 0/−1 levels 0.13 eV too high (12%). On SiC those of a C adatom over a second-layer C, which may not be the measured centre, were 2.01 eV too high (62%). Against 46 measured levels of main-group defects in bulk crystals, placed in the middle of such stacks' channels, HSE06 gave a value for 43, and was 0.13 eV off on average (7% of the gap). That missed our marks, but beat predicting no change between like cases. Against 24 measured levels of transition metals placed likewise, HSE06 was 0.18 eV off on average (13% of the gap). That passed our check. Against 9 measured levels in insulators, which are less surely assigned, HSE06 gave a value for 7, and was 0.54 eV off on average (8% of the insulator's calculated gap), mostly too low. That missed our marks, but beat predicting no change between like cases. Against 36 measured valence offsets at insulators, HSE06 was 0.73 eV off on average (36% of their size), mostly too low. That missed our marks, but beat predicting no change between like cases. HSE06's isotropic hyperfine couplings were a median of 22% from 9 measured ones. That missed our marks, but beat predicting no change between like cases. This stack's HSE06 barrier for holes from amorphous InGaZnO₄ into amorphous Al₂O₃, as a mean over its interfaces, is 1.21 eV (127%) under one laboratory's measurement, and has the opposite sign, so which side's band edge is the higher is probably wrong here. A 4×4 k-mesh moved r²SCAN's formation energies of seven defects by up to 0.03 eV (about 1%) in a stack on Si that is 12 Å wide, and a Si vacancy's by 0.18 eV (about 5%) in one of 11 Å. The search for forms had one round unless the method says two, and it can miss a lower one, above all in a glass. After one round, a harder search put some charge over 0.1 eV lower in r²SCAN in 18 of 70 random defects, by 0.55 eV on average (19% of those formation energies) and up to 1.3. After two, a third round did so in 8 of 50 others, by 0.47 eV on average (23% of those formation energies) and up to 1.0. A state with fewer than two unpaired electrons had our DFT code's light search for lower electronic states, and its standard one lowered none of 180 such states. In 139 defects, VASP's r²SCAN levels on the same structures differed by 0.02 eV on average (0.8% of the first layer's HSE06 gap). In 73 cases drawn at random, a wider search from another seed found a passivated form over 0.1 eV lower in r²SCAN for 21, by up to 3.44 eV (74% of its binding energy). In 69 cases, VASP's r²SCAN binding energy on the same structures differed by 0.03 eV on average (0.5%).", "notes": ["In HSE06's charge +6 the passivant has left the vacancy's neighbours, and bonds only to O266, O224 and O246. That charge's energies and levels are those of the open vacancy with the passivant beside it.", "In HSE06's charge +5 the passivant has left the vacancy's neighbours, and bonds only to O266 and O246. That charge's energies and levels are those of the open vacancy with the passivant beside it.", "In HSE06's charge +4 the passivant has left the vacancy's neighbours, and bonds only to O266 and O246. That charge's energies and levels are those of the open vacancy with the passivant beside it.", "In HSE06's charge +3 the passivant has left the vacancy's neighbours, and bonds only to O266. That charge's energies and levels are those of the open vacancy with the passivant beside it.", "In HSE06 the valence band of amorphous Al₂O₃ reaches into the gap of amorphous InGaZnO₄, to 0.39 eV, so a level or a Fermi level under that lies in that band.", "Bare: In r²SCAN charge +2 lies 0.15 eV lower, by its relaxation alone, once the defect has moved to a site nearby, which isn't counted here.", "Bare: No vacancy was annealed. An ionic glass can close up around an ionised one, so charge +2 may reach lower forms, which would raise its levels. In two bulk cells of amorphous IGZO, anneals gained 0.5 to 0.9 eV, though much of that may have been the glass's own ageing.", "Bare: A level within about 1 eV of an edge of amorphous InGaZnO₄ may be that of a carrier which the glass traps by itself, beside the defect.", "Bare: At a level outside the gap of amorphous InGaZnO₄, one of the two charges would in time give its carrier to those bands. It stays at the defect here, since this thin cell's gap is wider or its own atoms hold it.", "With the passivant: In HSE06 these atoms have left their sites in the clean stack, by up to 2.6 Å: in charge +6, +5, +4, +3 and +1, Zn47. The energies and levels of such a charge include that rearrangement.", "With the passivant: In charge +3 and 0 the atoms ended in different forms in HSE06 and r²SCAN, so part of their difference is one of structure.", "With the passivant: In HSE06's charge +5, +4 and +3 the stack has rebonded well beyond the defect, and an atom over 5 Å away has moved by over 1 Å. Its energy and levels include that rearrangement.", "With the passivant: A level within about 1 eV of an edge of amorphous InGaZnO₄ may be that of a carrier which the glass traps by itself, beside the defect.", "With the passivant: In charge +6 it lies 2.6 Å into the amorphous InGaZnO₄ from interface 1, amorphous InGaZnO₄ under amorphous Al₂O₃.", "With the passivant: In charge +5 it lies 2.0 Å into the amorphous InGaZnO₄ from interface 1, amorphous InGaZnO₄ under amorphous Al₂O₃.", "With the passivant: In charge +4 it lies 1.9 Å into the amorphous InGaZnO₄ from interface 1, amorphous InGaZnO₄ under amorphous Al₂O₃.", "With the passivant: In charge +3 it lies 1.7 Å into the amorphous InGaZnO₄ from interface 1, amorphous InGaZnO₄ under amorphous Al₂O₃.", "With the passivant: In charge +2 it lies 1.3 Å into the amorphous InGaZnO₄ from interface 1, amorphous InGaZnO₄ under amorphous Al₂O₃."], "conventions": "Edges, levels and orbitals count from each functional's own valence edge of amorphous InGaZnO₄, where that layer comes nearest to the bare defect. A built-in field makes that edge vary with depth, which moves any energy that changes the charge. A binding energy is what it takes to remove the passivant, and a reaction energy is negative where passivation gives energy off. A solid element has its r²SCAN structure, a dense k-mesh, and no spin unless it's Cr, Mn, Fe, Co or Ni. An energy at an edge or at mid-gap has the Fermi level there in amorphous InGaZnO₄, and each defect in its lowest held charge. Atoms keep their numbers in the clean stack, added ones follow those, and z runs across the layers. Each near atom is at its periodic image nearest the defect, so a bond may cross the cell's edge. An IAO charge is an atom's charge in our DFT code's intrinsic atomic orbitals.", "band_edges_eV": {"HSE06": {"amorphous InGaZnO₄": {"valence": 0.0, "conduction": 2.62}, "amorphous Al₂O₃": {"valence": 0.39, "conduction": 5.83}}, "HISS": {"amorphous InGaZnO₄": {"valence": 0.0, "conduction": 3.55}, "amorphous Al₂O₃": {"valence": 0.32, "conduction": 6.83}}, "TASK": {"amorphous InGaZnO₄": {"valence": 0.0, "conduction": 2.47}, "amorphous Al₂O₃": {"valence": 0.29, "conduction": 6.41}}, "r²SCAN": {"amorphous InGaZnO₄": {"valence": 0.0, "conduction": 1.51}, "amorphous Al₂O₃": {"valence": 0.36, "conduction": 4.73}}}, "binding_energy_eV": {"against a free Se atom": {"with both in charge +2": {"HSE06": 1.17, "HISS": 1.25, "r²SCAN": 1.41}, "with both in charge +1": {"HSE06": 1.82, "HISS": 1.85, "r²SCAN": 2.04}, "with both in charge 0": {"HSE06": 2.08, "HISS": 2.26, "r²SCAN": 2.22}, "at the valence edge": {"HSE06": 6.57, "HISS": 8.36, "r²SCAN": 3.66}, "at mid-gap": {"HSE06": 2.52, "HISS": 2.71, "r²SCAN": 2.15}, "at the conduction edge": {"HSE06": 2.05, "HISS": 2.26, "r²SCAN": 1.83}}}, "reaction_energy_at_mid-gap_eV": {"exchanging atoms with trigonal Se": {"HSE06": -0.13, "HISS": -0.43, "r²SCAN": 0.38}, "from H₂Se, giving off H₂": {"HSE06": -0.15, "HISS": -0.4, "r²SCAN": 0.21}}, "effect on the gap of amorphous InGaZnO₄": {"bare, it has the charge +2 across the gap, as a fixed charge or an ionised donor; with the passivant, it has a deep level in the gap, but in charge +6 and +4 the passivant has left the vacancy, though the search didn't reach charge +8, which may be lower": ["HSE06"], "bare, it has a deep level in the gap; with the passivant, it has a deep level in the gap, but in charge +6 and +4 the passivant has left the vacancy, though the search didn't reach charge +8, which may be lower": ["HISS", "TASK"], "bare, it has the charge +2 across the gap, as a fixed charge or an ionised donor; with the passivant, it has a deep level in the gap, but in charge +4 the passivant has left the vacancy, though the search didn't reach charge +8, which may be lower": ["r²SCAN"]}, "lowest_held_charges_as_the_Fermi_level_rises_through_that_gap": {"bare": {"HSE06": ["+2"], "HISS": ["+2", "0"], "TASK": ["+2", "0"], "r²SCAN": ["+2"]}, "passivated": {"HSE06": ["+6", "+4", "+2", "0"], "HISS": ["+6", "+4", "+2", "0"], "TASK": ["+6", "+4", "+2", "0"], "r²SCAN": ["+4", "+2", "0"]}}, "charge_transition_levels_eV": {"bare": {"+2/+1, which are never the lowest together in HSE06": {"HSE06": 3.16, "HISS": 3.81, "TASK": 2.18, "r²SCAN": 2.18}, "+2/0": {"HSE06": 2.64, "HISS": 3.26, "TASK": 1.74, "r²SCAN": 1.7}, "+1/0, which are never the lowest together in HSE06": {"HSE06": 2.12, "HISS": 2.7, "TASK": 1.31, "r²SCAN": 1.23}}, "passivated": {"+6/+5, which are never the lowest together in HSE06": {"HSE06": 0.96, "HISS": 1.3, "TASK": 0.22, "r²SCAN": 0.05}, "+6/+4": {"HSE06": 0.72, "HISS": 1.05, "TASK": 0.03, "r²SCAN": -0.16}, "+5/+4, which are never the lowest together in HSE06": {"HSE06": 0.47, "HISS": 0.8, "TASK": -0.16, "r²SCAN": -0.36}, "+4/+3, which are never the lowest together in HSE06": {"HSE06": 2.25, "HISS": 2.6, "TASK": 1.6, "r²SCAN": 1.89}, "+4/+2": {"HSE06": 1.99, "HISS": 2.51, "TASK": 1.02, "r²SCAN": 1.13}, "+3/+2, which are never the lowest together in HSE06": {"HSE06": 1.72, "HISS": 2.42, "TASK": 0.44, "r²SCAN": 0.37}, "+2/+1, which are never the lowest together in HSE06": {"HSE06": 2.51, "HISS": 3.21, "TASK": 1.65, "r²SCAN": 1.54}, "+2/0": {"HSE06": 2.18, "HISS": 2.75, "TASK": 1.41, "r²SCAN": 1.3}, "+1/0, which are never the lowest together in HSE06": {"HSE06": 1.85, "HISS": 2.29, "TASK": 1.17, "r²SCAN": 1.05}}}, "agreement_of_the_functionals": {"spread_of_the_binding_energy_at_mid-gap": "0.56 eV, or 22% of HSE06's binding energy", "all_give_the_reaction_with_the_elements_one_sign": false}, "bare_at_mid-gap_in_HSE06": [{"charge": "+2", "net_spin_moment_mu_B": 0, "atoms": [{"atom": "Ga11", "bonds_angstrom": {"O193": 1.777, "O106": 1.816, "O101": 1.883, "O264": 1.953}, "bond_angles_degrees": [85.1, 98.5, 103.3, 112.0, 124.3, 126.9], "iao_charge": 1.14, "iao_charge_in_the_clean_stack": 1.11}, {"atom": "Al179", "bonds_angstrom": {"O112": 1.732, "O134": 1.75, "O106": 1.793, "O62": 1.801}, "bond_angles_degrees": [95.5, 100.8, 101.9, 106.8, 115.6, 136.3], "iao_charge": 1.3, "iao_charge_in_the_clean_stack": 1.26}, {"atom": "Zn47", "bonds_angstrom": {"O246": 1.843, "O226": 1.965, "O266": 2.068, "O268": 2.097}, "bond_angles_degrees": [78.0, 88.2, 105.6, 111.3, 119.2, 134.7], "iao_charge": 1.53, "iao_charge_in_the_clean_stack": 1.54}, {"atom": "Zn44", "bonds_angstrom": {"O193": 1.899, "O74": 1.93, "O138": 2.016, "O104": 2.104}, "bond_angles_degrees": [85.8, 88.2, 93.9, 107.2, 133.5, 136.5], "iao_charge": 1.52, "iao_charge_in_the_clean_stack": 1.52}, {"atom": "O264", "bonds_angstrom": {"Al178": 1.825, "Ga14": 1.876, "Ga11": 1.953}, "bond_angles_degrees": [86.1, 123.8, 149.7], "iao_charge": -0.84, "iao_charge_in_the_clean_stack": -0.95}], "distances_across_the_defect_angstrom": {"Ga11–Al179": 3.37, "Al179–Zn47": 4.3, "Ga11–Zn47": 4.57}, "new_bonds_angstrom": {"Ga11–O264": 1.95, "Zn44–O104": 2.1, "Zn47–O268": 2.1}, "broken_bonds_angstrom": {"Zn44–O264": 2.93}, "largest_move_of_a_host_atom_angstrom": {"within 5 Å": 0.8, "beyond": 0.62}, "included_correction_for_periodic_images_eV": 0.33}], "passivated_in_HSE06": [{"charge": "+6", "net_spin_moment_mu_B": 0, "atoms": [{"atom": "Se271", "bonds_angstrom": {"O266": 1.705, "O224": 1.727, "O246": 1.751}, "bond_angles_degrees": [89.8, 94.1, 106.7], "iao_charge": 1.7}, {"atom": "Ga3", "bonds_angstrom": {"O268": 1.77, "O138": 1.919, "O103": 1.963, "O266": 1.973}, "bond_angles_degrees": [90.8, 100.8, 102.8, 111.7, 119.0, 130.9], "iao_charge": 1.08, "iao_charge_in_the_clean_stack": 0.99}, {"atom": "O74", "bonds_angstrom": {"Ga12": 1.852, "Zn44": 1.923, "Zn53": 1.973}, "bond_angles_degrees": [108.8, 110.6, 122.5], "iao_charge": -1.09, "iao_charge_in_the_clean_stack": -0.93}, {"atom": "Ga6", "bonds_angstrom": {"O258": 1.815, "O85": 1.899, "O103": 1.964, "O78": 2.014, "O224": 2.052}, "iao_charge": 1.06, "iao_charge_in_the_clean_stack": 1.07}, {"atom": "O266", "bonds_angstrom": {"Se271": 1.705, "Ga3": 1.973}, "bond_angles_degrees": [102.6], "iao_charge": -0.79, "iao_charge_in_the_clean_stack": -1.01}, {"atom": "Ga13", "bonds_angstrom": {"O95": 1.899, "O245": 1.906, "O85": 1.931, "O129": 2.04, "O263": 2.078, "O140": 2.283}, "iao_charge": 1.04, "iao_charge_in_the_clean_stack": 1.02}, {"atom": "O258", "bonds_angstrom": {"Ga6": 1.815, "In24": 2.184, "In23": 2.191, "Zn50": 2.201}, "bond_angles_degrees": [87.8, 93.6, 110.3, 114.8, 119.5, 120.6], "iao_charge": -0.85, "iao_charge_in_the_clean_stack": -0.93}, {"atom": "In24", "bonds_angstrom": {"O195": 2.047, "O132": 2.101, "O91": 2.102, "O258": 2.184, "O248": 2.206}, "iao_charge": 1.17, "iao_charge_in_the_clean_stack": 1.16}], "new_bonds_angstrom": {"Ga6–O78": 2.01, "Ga6–O258": 1.81, "Ga11–O264": 1.92, "Ga13–O140": 2.28, "Ga13–O263": 2.08, "Ga18–O129": 1.91, "In24–O258": 2.18, "Zn44–O104": 2.06, "Zn47–O204": 2.01, "Zn47–O240": 1.94, "Zn47–O253": 2.05, "Zn50–O95": 2.16, "Zn53–O74": 1.97, "Zn57–O247": 2.01, "Zn58–O257": 2.09, "Zn60–O126": 2.08, "O224–Se271": 1.73, "O246–Se271": 1.75, "O266–Se271": 1.71}, "broken_bonds_angstrom": {"Ga3–O74": 3.16, "Ga6–O266": 3.92, "Ga13–O258": 3.55, "In24–O263": 3.67, "In29–O104": 2.81, "In35–O91": 2.7, "In38–O224": 2.87, "In40–O246": 3.34, "Zn41–O132": 2.49, "Zn44–O264": 2.97, "Zn47–O226": 3.53, "Zn47–O266": 3.87, "Zn48–O247": 2.57, "Zn50–O224": 3.46, "Zn53–O253": 2.41, "Zn57–O140": 3.37, "Zn58–O243": 2.76, "Zn59–O266": 2.52, "Zn60–O95": 3.03, "Zn60–O129": 3.38}, "largest_move_of_a_host_atom_angstrom": {"within 5 Å": 2.43, "beyond": 0.88}, "included_correction_for_periodic_images_eV": 3.15}, {"charge": "+5", "net_spin_moment_mu_B": 1, "atoms": [{"atom": "Se271", "bonds_angstrom": {"O266": 1.693, "O246": 1.739}, "bond_angles_degrees": [99.4], "iao_charge": 1.32}, {"atom": "Ga3", "bonds_angstrom": {"O268": 1.767, "O138": 1.876, "O103": 1.877, "O266": 1.917}, "bond_angles_degrees": [90.7, 103.9, 104.9, 107.4, 120.1, 130.5], "iao_charge": 1.1, "iao_charge_in_the_clean_stack": 0.99}, {"atom": "O74", "bonds_angstrom": {"Ga12": 1.847, "Zn44": 1.928, "Zn53": 2.014}, "bond_angles_degrees": [109.2, 109.8, 119.9], "iao_charge": -1.09, "iao_charge_in_the_clean_stack": -0.93}, {"atom": "Ga6", "bonds_angstrom": {"O224": 1.829, "O85": 1.849, "O258": 1.853, "O103": 1.904}, "bond_angles_degrees": [102.7, 103.5, 107.0, 108.4, 117.2, 117.6], "iao_charge": 1.03, "iao_charge_in_the_clean_stack": 1.07}, {"atom": "O266", "bonds_angstrom": {"Se271": 1.693, "Ga3": 1.917}, "bond_angles_degrees": [128.5], "iao_charge": -0.73, "iao_charge_in_the_clean_stack": -1.01}, {"atom": "Ga13", "bonds_angstrom": {"O95": 1.885, "O245": 1.903, "O129": 1.966, "O85": 1.975, "O263": 2.149}, "iao_charge": 1.05, "iao_charge_in_the_clean_stack": 1.02}, {"atom": "O258", "bonds_angstrom": {"Ga6": 1.853, "In23": 2.15, "Zn50": 2.154, "In24": 2.187}, "bond_angles_degrees": [91.4, 91.6, 94.2, 112.6, 115.6, 131.3], "iao_charge": -0.87, "iao_charge_in_the_clean_stack": -0.93}, {"atom": "In24", "bonds_angstrom": {"O195": 2.057, "O132": 2.08, "O91": 2.103, "O248": 2.185, "O258": 2.187}, "iao_charge": 1.16, "iao_charge_in_the_clean_stack": 1.16}], "new_bonds_angstrom": {"Ga6–O258": 1.85, "Ga11–O264": 1.9, "Ga13–O263": 2.15, "Ga18–O129": 1.94, "In24–O258": 2.19, "Zn44–O104": 2.08, "Zn47–O204": 1.96, "Zn47–O240": 1.95, "Zn47–O253": 2.14, "Zn50–O95": 2.23, "Zn53–O74": 2.01, "Zn57–O247": 2.02, "Zn60–O126": 2.06, "O246–Se271": 1.74, "O266–Se271": 1.69}, "broken_bonds_angstrom": {"Ga3–O74": 3.08, "Ga6–O266": 3.34, "Ga13–O258": 3.52, "In24–O263": 3.74, "In29–O104": 2.78, "In38–O138": 2.91, "In38–O241": 2.72, "In40–O246": 3.28, "Zn44–O264": 3.06, "Zn47–O226": 3.58, "Zn47–O266": 4.14, "Zn48–O247": 2.57, "Zn50–O224": 2.79, "Zn57–O140": 3.37, "Zn60–O95": 3.05, "Zn60–O129": 3.42}, "largest_move_of_a_host_atom_angstrom": {"within 5 Å": 2.58, "beyond": 1.11}, "hirshfeld_spins": {"Se271": 0.57, "O266": 0.17, "O246": 0.09}, "hyperfine_couplings_MHz": [{"atom": "Se271", "isotope": "Se-77", "isotropic": -24.0, "principal_values": [-394.9, -368.5, 691.2]}, {"atom": "O266", "isotope": "O-17", "isotropic": -22.7, "principal_values": [-87.6, 9.2, 10.2]}, {"atom": "O246", "isotope": "O-17", "isotropic": -9.5, "principal_values": [-42.9, 6.7, 7.6]}, {"atom": "O85", "isotope": "O-17", "isotropic": -18.1, "principal_values": [-36.7, -8.7, -8.7]}], "localised_orbitals": [{"eV": -1.19, "spin": "up", "filling": 1.0, "share_on_the_near_atoms": 0.59, "largest_shares": {"Se271": 0.28, "O266": 0.1, "O85": 0.07, "O246": 0.07}}, {"eV": 1.05, "spin": "down", "filling": 0.0, "share_on_the_near_atoms": 0.95, "largest_shares": {"Se271": 0.54, "O266": 0.16, "O246": 0.09}}], "included_correction_for_periodic_images_eV": 2.26}, {"charge": "+4", "net_spin_moment_mu_B": 0, "atoms": [{"atom": "Se271", "bonds_angstrom": {"O266": 1.789, "O246": 1.883}, "bond_angles_degrees": [95.9], "iao_charge": 0.84}, {"atom": "Ga3", "bonds_angstrom": {"O268": 1.778, "O266": 1.859, "O103": 1.887, "O138": 1.895}, "bond_angles_degrees": [90.4, 102.0, 104.9, 105.5, 126.2, 130.5], "iao_charge": 1.09, "iao_charge_in_the_clean_stack": 0.99}, {"atom": "O74", "bonds_angstrom": {"Ga12": 1.859, "Zn44": 1.958, "Zn41": 2.161, "Zn53": 2.274}, "bond_angles_degrees": [93.2, 105.4, 106.2, 114.9, 117.8, 119.3], "iao_charge": -1.11, "iao_charge_in_the_clean_stack": -0.93}, {"atom": "Ga6", "bonds_angstrom": {"O85": 1.829, "O224": 1.854, "O258": 1.869, "O103": 1.878}, "bond_angles_degrees": [95.8, 100.0, 107.6, 109.5, 118.6, 122.5], "iao_charge": 1.07, "iao_charge_in_the_clean_stack": 1.07}, {"atom": "O266", "bonds_angstrom": {"Se271": 1.789, "Ga3": 1.859, "Zn59": 2.136}, "bond_angles_degrees": [106.8, 123.0, 129.1], "iao_charge": -0.82, "iao_charge_in_the_clean_stack": -1.01}, {"atom": "Ga13", "bonds_angstrom": {"O95": 1.843, "O245": 1.852, "O85": 1.878, "O129": 1.903}, "bond_angles_degrees": [85.3, 101.0, 101.3, 106.7, 112.8, 142.5], "iao_charge": 1.05, "iao_charge_in_the_clean_stack": 1.02}, {"atom": "O258", "bonds_angstrom": {"Ga6": 1.869, "In23": 2.11, "Zn50": 2.148, "In24": 2.215}, "bond_angles_degrees": [86.9, 90.9, 103.4, 112.7, 115.4, 130.5], "iao_charge": -0.87, "iao_charge_in_the_clean_stack": -0.93}, {"atom": "In24", "bonds_angstrom": {"O195": 2.059, "O132": 2.097, "O248": 2.114, "O91": 2.14, "O258": 2.215}, "iao_charge": 1.16, "iao_charge_in_the_clean_stack": 1.16}], "new_bonds_angstrom": {"Ga6–O258": 1.87, "Ga11–O264": 1.92, "Ga18–O129": 2.01, "In24–O258": 2.21, "Zn41–O74": 2.16, "Zn44–O104": 2.07, "Zn47–O204": 1.96, "Zn47–O240": 1.9, "Zn53–O74": 2.27, "Zn57–O247": 2.09, "Zn60–O126": 2.06, "O246–Se271": 1.88, "O266–Se271": 1.79}, "broken_bonds_angstrom": {"Ga3–O74": 3.1, "Ga6–O266": 3.3, "Ga13–O258": 3.52, "In24–O263": 3.49, "In29–O104": 2.82, "In38–O138": 2.92, "In38–O241": 2.77, "In40–O246": 3.27, "Zn41–O248": 2.65, "Zn44–O264": 3.12, "Zn47–O226": 3.08, "Zn47–O266": 3.93, "Zn48–O247": 2.35, "Zn57–O140": 3.14, "Zn60–O95": 2.45, "Zn60–O129": 3.27, "Al188–O229": 2.53}, "largest_move_of_a_host_atom_angstrom": {"within 5 Å": 2.15, "beyond": 1.15}, "localised_orbitals": [{"eV": 0.01, "spin": "both", "filling": 1.0, "share_on_the_near_atoms": 0.95, "largest_shares": {"Se271": 0.56, "O266": 0.15}}], "included_correction_for_periodic_images_eV": 1.45, "near_atoms_angstrom": {"Se271": [-0.07, -0.02, -0.74], "O266": [-0.03, 1.77, -0.72], "O246": [-1.95, -0.17, -0.77], "O112": [2.19, 0.41, -0.64], "Al179": [2.18, 0.02, 1.09], "O106": [1.89, -1.75, 1.01], "Ga11": [0.41, -2.79, 0.72], "Zn47": [-2.72, -0.64, 0.84], "O62": [1.62, 1.52, 1.93], "O193": [-0.45, -3.02, -0.83], "Zn59": [2.0, 2.35, -1.03], "Al192": [0.02, 1.81, 2.79], "Ga3": [-1.44, 2.98, -0.77], "O226": [-1.67, 1.82, 2.37], "O101": [-0.4, -2.53, 2.43], "O85": [-1.48, -0.34, -3.43], "Zn43": [0.51, -2.96, -2.51], "O103": [-2.53, 2.41, -2.21], "Ga6": [-1.66, 1.48, -3.58], "O268": [-2.58, 3.48, 0.49], "O224": [0.04, 2.19, -3.83], "O138": [-0.22, 4.43, -0.8], "O129": [-2.25, -2.78, -3.38], "O245": [0.43, -2.29, -4.35], "Zn44": [-1.11, -4.83, -1.22], "Ga13": [-1.31, -1.74, -4.66], "O258": [-2.18, 1.6, -5.37], "Zn53": [-4.04, -3.71, -2.51], "Zn50": [-0.09, 1.47, -5.86], "Zn41": [-3.49, 4.14, -2.93], "Ga12": [-3.55, 5.18, 0.3], "O74": [-2.98, -5.4, -1.42], "O132": [-1.74, 4.44, -4.2], "O95": [-1.37, -1.16, -6.41], "In23": [-3.07, 0.17, -6.64], "In24": [-2.25, 3.69, -6.09], "O195": [-0.45, 3.1, -6.9], "O248": [-4.26, 3.72, -5.43], "O91": [-2.8, 4.88, -7.79]}}, {"charge": "+3", "net_spin_moment_mu_B": 1, "atoms": [{"atom": "Se271", "bonds_angstrom": {"O266": 1.8}, "iao_charge": 0.41}, {"atom": "Ga3", "bonds_angstrom": {"O268": 1.778, "O103": 1.859, "O266": 1.863, "O138": 1.894}, "bond_angles_degrees": [92.1, 104.1, 105.7, 109.1, 118.6, 127.8], "iao_charge": 1.08, "iao_charge_in_the_clean_stack": 0.99}, {"atom": "O74", "bonds_angstrom": {"Ga12": 1.857, "Zn44": 1.942, "Zn41": 2.064}, "bond_angles_degrees": [104.6, 116.1, 118.5], "iao_charge": -1.12, "iao_charge_in_the_clean_stack": -0.93}, {"atom": "Ga6", "bonds_angstrom": {"O85": 1.825, "O103": 1.841, "O224": 1.844, "O258": 1.885}, "bond_angles_degrees": [96.5, 100.6, 106.4, 113.4, 118.6, 119.3], "iao_charge": 1.08, "iao_charge_in_the_clean_stack": 1.07}, {"atom": "O266", "bonds_angstrom": {"Se271": 1.8, "Ga3": 1.863, "Zn59": 2.157}, "bond_angles_degrees": [109.2, 124.3, 124.8], "iao_charge": -0.81, "iao_charge_in_the_clean_stack": -1.01}, {"atom": "Ga13", "bonds_angstrom": {"O245": 1.802, "O85": 1.84, "O129": 1.867, "O95": 1.871}, "bond_angles_degrees": [89.8, 105.7, 106.0, 114.6, 116.1, 121.3], "iao_charge": 1.05, "iao_charge_in_the_clean_stack": 1.02}, {"atom": "O258", "bonds_angstrom": {"Ga6": 1.885, "In23": 2.067, "Zn50": 2.113, "In24": 2.266}, "bond_angles_degrees": [88.6, 90.0, 106.4, 112.6, 113.8, 131.0], "iao_charge": -0.88, "iao_charge_in_the_clean_stack": -0.93}, {"atom": "In22", "bonds_angstrom": {"O231": 2.042, "O77": 2.088, "O203": 2.14, "O131": 2.169, "O65": 2.222}, "iao_charge": 1.24, "iao_charge_in_the_clean_stack": 1.23}], "new_bonds_angstrom": {"Ga6–O258": 1.89, "Ga11–O264": 1.91, "Ga18–O129": 2.17, "In24–O258": 2.27, "In29–O203": 2.37, "In36–O64": 2.2, "Zn41–O74": 2.06, "Zn44–O104": 2.04, "Zn47–O204": 2.1, "Zn47–O240": 1.93, "Zn60–O126": 2.05, "O82–Al176": 2.17, "O266–Se271": 1.8}, "broken_bonds_angstrom": {"Ga3–O74": 3.14, "Ga6–O266": 3.35, "Ga13–O258": 3.49, "In22–O64": 3.16, "In24–O263": 3.33, "In29–O104": 3.05, "In36–O70": 3.29, "In38–O138": 2.78, "In38–O241": 3.12, "Zn41–O248": 2.9, "Zn44–O264": 3.15, "Zn47–O226": 2.77, "Zn47–O266": 3.68, "Zn60–O68": 2.88, "Zn60–O129": 2.98, "O82–Al149": 2.73}, "largest_move_of_a_host_atom_angstrom": {"within 5 Å": 1.82, "beyond": 1.2}, "hirshfeld_spins": {"Se271": 0.56, "O112": 0.16, "O246": 0.11}, "hyperfine_couplings_MHz": [{"atom": "Se271", "isotope": "Se-77", "isotropic": 1.9, "principal_values": [-355.0, -346.5, 707.3]}, {"atom": "O246", "isotope": "O-17", "isotropic": -80.3, "principal_values": [-116.3, -62.8, -61.8]}, {"atom": "O112", "isotope": "O-17", "isotropic": -56.5, "principal_values": [-113.9, -28.4, -27.3]}, {"atom": "Zn47", "isotope": "Zn-67", "isotropic": -14.3, "principal_values": [-16.9, -13.8, -12.2]}], "localised_orbitals": [{"eV": 0.02, "spin": "up", "filling": 1.0, "share_on_the_near_atoms": 0.93, "largest_shares": {"Se271": 0.56, "O266": 0.17}}, {"eV": 0.24, "spin": "down", "filling": 1.0, "share_on_the_near_atoms": 0.93, "largest_shares": {"Se271": 0.58, "O266": 0.15}}, {"eV": 0.45, "spin": "up", "filling": 1.0, "share_on_the_near_atoms": 0.91, "largest_shares": {"Se271": 0.47, "O112": 0.17, "O246": 0.13}}, {"eV": 2.47, "spin": "down", "filling": 0.0, "share_on_the_near_atoms": 0.74, "largest_shares": {"Se271": 0.39, "O112": 0.12, "O246": 0.08}}], "included_correction_for_periodic_images_eV": 0.83}, {"charge": "+2", "net_spin_moment_mu_B": 0, "atoms": [{"atom": "Se271", "bonds_angstrom": {"O266": 1.828, "Zn47": 2.374, "Al179": 2.515}, "bond_angles_degrees": [94.7, 96.6, 124.4], "iao_charge": 0.08}, {"atom": "Ga3", "bonds_angstrom": {"O268": 1.78, "O103": 1.851, "O266": 1.88, "O138": 1.916}, "bond_angles_degrees": [87.1, 106.5, 108.1, 109.1, 122.1, 124.5], "iao_charge": 1.05, "iao_charge_in_the_clean_stack": 0.99}, {"atom": "O74", "bonds_angstrom": {"Ga12": 1.839, "Zn44": 1.906, "Zn41": 2.072}, "bond_angles_degrees": [109.2, 116.7, 124.8], "iao_charge": -1.09, "iao_charge_in_the_clean_stack": -0.93}, {"atom": "Ga6", "bonds_angstrom": {"O103": 1.83, "O224": 1.838, "O85": 1.889, "O258": 1.894}, "bond_angles_degrees": [85.4, 95.0, 106.6, 116.6, 118.2, 133.9], "iao_charge": 1.1, "iao_charge_in_the_clean_stack": 1.07}, {"atom": "O266", "bonds_angstrom": {"Se271": 1.828, "Ga3": 1.88, "Zn59": 2.145}, "bond_angles_degrees": [109.5, 125.2, 125.3], "iao_charge": -0.82, "iao_charge_in_the_clean_stack": -1.01}, {"atom": "Zn41", "bonds_angstrom": {"O103": 2.028, "O90": 2.049, "O81": 2.07, "O74": 2.072, "O132": 2.141}, "iao_charge": 1.55, "iao_charge_in_the_clean_stack": 1.54}, {"atom": "O248", "bonds_angstrom": {"Ga1": 1.836, "Zn54": 1.991, "In24": 2.182}, "bond_angles_degrees": [102.2, 107.2, 133.5], "iao_charge": -0.97, "iao_charge_in_the_clean_stack": -1.03}, {"atom": "Zn44", "bonds_angstrom": {"O74": 1.906, "O193": 1.924, "O138": 2.017, "O104": 2.138}, "bond_angles_degrees": [88.9, 90.8, 97.3, 109.3, 127.7, 131.7], "iao_charge": 1.52, "iao_charge_in_the_clean_stack": 1.52}], "new_bonds_angstrom": {"Ga6–O258": 1.89, "Ga11–O264": 1.91, "Zn41–O74": 2.07, "Zn44–O104": 2.14, "Zn47–O240": 1.99, "Zn47–Se271": 2.37, "Al179–Se271": 2.52, "O266–Se271": 1.83}, "broken_bonds_angstrom": {"Ga3–O74": 2.88, "Ga6–O266": 3.21, "Zn41–O248": 2.78, "Zn44–O264": 3.08, "Zn47–O266": 3.16}, "largest_move_of_a_host_atom_angstrom": {"within 5 Å": 1.17, "beyond": 0.75}, "localised_orbitals": [{"eV": 0.19, "spin": "both", "filling": 1.0, "share_on_the_near_atoms": 0.88, "largest_shares": {"Se271": 0.39, "O112": 0.13, "Zn47": 0.11, "O246": 0.09}}, {"eV": 0.32, "spin": "both", "filling": 1.0, "share_on_the_near_atoms": 0.91, "largest_shares": {"Se271": 0.49, "O266": 0.12}}], "included_correction_for_periodic_images_eV": 0.43}, {"charge": "+1", "net_spin_moment_mu_B": 1, "atoms": [{"atom": "Se271", "bonds_angstrom": {"Ga11": 2.356, "Zn47": 2.413, "Al179": 2.748, "Al192": 2.77}, "bond_angles_degrees": [70.7, 72.4, 79.3, 112.1, 126.7, 149.4], "iao_charge": -0.13}, {"atom": "In40", "bonds_angstrom": {"O90": 2.029, "O246": 2.044, "O130": 2.073, "O78": 2.103, "O103": 2.426}, "iao_charge": 1.26, "iao_charge_in_the_clean_stack": 1.29}, {"atom": "O105", "bonds_angstrom": {"Al149": 1.75, "Al169": 1.759, "Zn47": 2.079, "Al153": 2.16}, "bond_angles_degrees": [77.5, 90.6, 113.7, 114.5, 118.8, 125.0], "iao_charge": -0.96, "iao_charge_in_the_clean_stack": -0.9}, {"atom": "Zn47", "bonds_angstrom": {"O246": 1.867, "O268": 2.018, "O105": 2.079, "O226": 2.114, "Se271": 2.413}, "iao_charge": 1.53, "iao_charge_in_the_clean_stack": 1.54}, {"atom": "O266", "bonds_angstrom": {"Ga6": 1.941, "Ga3": 2.008, "Zn59": 2.043}, "bond_angles_degrees": [92.6, 121.6, 124.0], "iao_charge": -0.87, "iao_charge_in_the_clean_stack": -1.01}, {"atom": "Zn60", "bonds_angstrom": {"O95": 1.98, "O263": 2.02, "O140": 2.041, "O126": 2.171}, "bond_angles_degrees": [84.0, 98.1, 100.2, 102.2, 110.8, 147.9], "iao_charge": 1.52, "iao_charge_in_the_clean_stack": 1.52}, {"atom": "O68", "bonds_angstrom": {"Ga1": 1.836, "Zn52": 1.924, "In37": 2.148}, "bond_angles_degrees": [108.8, 112.2, 115.1], "iao_charge": -0.96, "iao_charge_in_the_clean_stack": -0.97}, {"atom": "O129", "bonds_angstrom": {"Ga10": 1.932, "Ga13": 1.938, "Zn53": 2.064}, "bond_angles_degrees": [86.1, 124.7, 149.1], "iao_charge": -0.94, "iao_charge_in_the_clean_stack": -1.01}], "new_bonds_angstrom": {"Ga11–Se271": 2.36, "Zn47–O105": 2.08, "Zn47–O268": 2.02, "Zn47–Se271": 2.41, "Zn60–O126": 2.17, "O82–Al176": 2.0, "O105–Al153": 2.16, "Al179–Se271": 2.75, "Al192–Se271": 2.77}, "broken_bonds_angstrom": {"In40–O105": 3.29, "Zn47–O266": 3.18, "Zn60–O68": 2.62, "Zn60–O129": 2.75, "O82–Al149": 2.67}, "largest_move_of_a_host_atom_angstrom": {"within 5 Å": 1.21, "beyond": 0.63}, "hirshfeld_spins": {"Se271": 0.52, "O266": 0.23}, "hyperfine_couplings_MHz": [{"atom": "Se271", "isotope": "Se-77", "isotropic": 635.7, "principal_values": [344.9, 351.7, 1210.3]}, {"atom": "O266", "isotope": "O-17", "isotropic": -103.5, "principal_values": [-185.0, -62.7, -62.6]}, {"atom": "Ga11", "isotope": "Ga-69", "isotropic": 78.7, "principal_values": [66.9, 67.5, 101.8]}, {"atom": "O101", "isotope": "O-17", "isotropic": -17.2, "principal_values": [-25.2, -13.2, -13.1]}], "localised_orbitals": [{"eV": 0.22, "spin": "down", "filling": 1.0, "share_on_the_near_atoms": 0.82, "largest_shares": {"Se271": 0.39, "O226": 0.1, "O266": 0.09}}, {"eV": 0.51, "spin": "up", "filling": 1.0, "share_on_the_near_atoms": 0.87, "largest_shares": {"Se271": 0.38, "O246": 0.14, "Zn47": 0.07, "O112": 0.06}}, {"eV": 0.71, "spin": "down", "filling": 1.0, "share_on_the_near_atoms": 0.87, "largest_shares": {"Se271": 0.38, "O246": 0.13, "O112": 0.09, "Zn47": 0.08}}, {"eV": 0.88, "spin": "up", "filling": 1.0, "share_on_the_near_atoms": 0.88, "largest_shares": {"Se271": 0.46, "O266": 0.19, "O112": 0.07}}, {"eV": 2.87, "spin": "down", "filling": 0.0, "share_on_the_near_atoms": 0.6, "largest_shares": {"Se271": 0.32, "O266": 0.12}}], "included_correction_for_periodic_images_eV": 0.03}, {"charge": "0", "net_spin_moment_mu_B": 0, "atoms": [{"atom": "Se271", "bonds_angstrom": {"Zn47": 2.296, "Al179": 2.464, "Ga11": 2.507}, "bond_angles_degrees": [80.0, 102.4, 127.7], "iao_charge": -0.63}, {"atom": "In22", "bonds_angstrom": {"O203": 2.06, "O231": 2.079, "O131": 2.147, "O64": 2.205, "O77": 2.25}, "iao_charge": 1.25, "iao_charge_in_the_clean_stack": 1.23}, {"atom": "O65", "bonds_angstrom": {"Ga19": 1.811, "Zn46": 1.977, "In35": 2.258}, "bond_angles_degrees": [98.9, 121.4, 138.7], "iao_charge": -0.99, "iao_charge_in_the_clean_stack": -0.95}, {"atom": "In31", "bonds_angstrom": {"O130": 1.974, "O112": 2.021, "O70": 2.026, "O206": 2.088}, "bond_angles_degrees": [84.2, 92.0, 102.8, 114.7, 122.9, 138.1], "iao_charge": 1.19, "iao_charge_in_the_clean_stack": 1.25}, {"atom": "O117", "bonds_angstrom": {"Ga8": 1.861, "In39": 2.161, "In25": 2.363}, "bond_angles_degrees": [96.6, 125.1, 138.2], "iao_charge": -0.82, "iao_charge_in_the_clean_stack": -0.82}, {"atom": "In37", "bonds_angstrom": {"O203": 2.07, "O242": 2.119, "O261": 2.122, "O68": 2.231, "O218": 2.356, "O72": 2.447}, "iao_charge": 1.21, "iao_charge_in_the_clean_stack": 1.18}, {"atom": "O100", "bonds_angstrom": {"Ga15": 1.805, "Zn57": 1.979, "Zn45": 2.011}, "bond_angles_degrees": [104.4, 104.7, 134.7], "iao_charge": -1.07, "iao_charge_in_the_clean_stack": -1.0}, {"atom": "In38", "bonds_angstrom": {"O110": 2.085, "O224": 2.11, "O132": 2.197, "O266": 2.299, "O104": 2.3, "O241": 2.304}, "iao_charge": 1.18, "iao_charge_in_the_clean_stack": 1.19}], "new_bonds_angstrom": {"Ga11–O264": 2.13, "Ga11–Se271": 2.51, "In37–O72": 2.45, "In37–O218": 2.36, "In38–O266": 2.3, "In39–O117": 2.16, "Zn43–O85": 2.1, "Zn44–O104": 2.05, "Zn47–O240": 2.07, "Zn47–Se271": 2.3, "Al179–Se271": 2.46}, "broken_bonds_angstrom": {"In22–O65": 3.21, "In31–O117": 2.98, "In37–O100": 3.28, "In38–O138": 3.27, "In39–O72": 3.47, "Zn43–O104": 3.29, "Zn44–O264": 3.07, "Zn47–O266": 3.99}, "largest_move_of_a_host_atom_angstrom": {"within 5 Å": 1.01, "beyond": 1.0}, "localised_orbitals": [{"eV": 0.42, "spin": "both", "filling": 1.0, "share_on_the_near_atoms": 0.85, "largest_shares": {"Se271": 0.44, "Zn47": 0.09}}, {"eV": 0.61, "spin": "both", "filling": 1.0, "share_on_the_near_atoms": 0.88, "largest_shares": {"Se271": 0.45, "O246": 0.1, "O106": 0.09}}, {"eV": 0.74, "spin": "both", "filling": 1.0, "share_on_the_near_atoms": 0.89, "largest_shares": {"Se271": 0.47, "O112": 0.11, "O193": 0.08}}], "included_correction_for_periodic_images_eV": -0.04}], "higher_forms_with_the_passivant": {"charge +4": {"r²SCAN": [{"eV_higher": 0.16, "net_spin_moment_mu_B": 0, "new_bonds_angstrom": {"Ga6–O258": 1.87, "Ga11–O264": 1.95, "In24–O258": 2.27, "Zn44–O104": 2.08, "Zn47–O105": 2.05, "Zn47–O268": 2.05, "Zn57–O247": 2.09, "Zn60–O126": 2.07, "O246–Se271": 1.91, "O266–Se271": 1.81}, "broken_bonds_angstrom": {"Ga6–O266": 3.22, "Ga13–O258": 3.45, "In24–O263": 3.16, "In29–O104": 2.69, "In38–O138": 2.75, "In40–O246": 3.3, "Zn44–O264": 3.05, "Zn47–O266": 2.95, "Zn57–O140": 3.18, "Zn60–O129": 3.12}}, {"eV_higher": 0.56, "net_spin_moment_mu_B": 0, "new_bonds_angstrom": {"Ga6–O258": 1.88, "Ga11–O264": 1.93, "In24–O258": 2.28, "In31–O218": 2.37, "Zn44–O104": 2.09, "Zn47–O105": 2.23, "Zn47–O268": 2.13, "Zn57–O247": 2.1, "Zn60–O126": 2.06, "O112–Se271": 1.87, "O266–Se271": 1.79}, "broken_bonds_angstrom": {"Ga6–O266": 3.24, "Ga13–O258": 3.42, "In24–O263": 3.18, "In29–O104": 2.74, "In31–O112": 2.8, "In38–O138": 2.83, "Zn44–O264": 3.09, "Zn47–O266": 3.0, "Zn57–O140": 3.08, "Zn60–O129": 3.05}}, {"eV_higher": 0.6, "net_spin_moment_mu_B": 0, "new_bonds_angstrom": {"Ga6–O258": 1.89, "Ga11–O264": 1.96, "Ga13–O263": 2.24, "Ga18–O129": 2.06, "In24–O258": 2.19, "In31–O218": 2.37, "Zn41–O74": 2.15, "Zn44–O104": 2.11, "Zn47–O204": 2.06, "Zn47–O240": 1.88, "Zn57–O247": 2.07, "Zn60–O126": 2.06, "O112–Se271": 1.83, "O130–Al179": 1.91, "O266–Se271": 1.8}, "broken_bonds_angstrom": {"Ga3–O74": 2.96, "Ga6–O266": 3.51, "Ga13–O258": 3.49, "In24–O263": 3.65, "In29–O104": 2.7, "In31–O112": 2.84, "In38–O138": 2.7, "In38–O241": 2.89, "In40–O130": 3.19, "Zn41–O248": 2.55, "Zn44–O264": 3.1, "Zn47–O226": 2.99, "Zn47–O266": 3.84, "Zn50–O224": 2.83, "Zn57–O140": 3.28, "Zn60–O95": 3.0, "Zn60–O129": 3.32, "O82–Al171": 2.45}}, {"eV_higher": 0.84, "net_spin_moment_mu_B": 0, "new_bonds_angstrom": {"Ga6–O258": 1.9, "Ga11–O264": 1.88, "In31–O218": 2.41, "Zn44–O104": 2.12, "Zn47–O105": 2.28, "Zn47–O268": 2.08, "Zn60–O126": 2.17, "O73–Al151": 1.97, "O112–Se271": 1.85, "O139–Al141": 2.07, "Al178–O199": 1.95, "O266–Se271": 1.79}, "broken_bonds_angstrom": {"Ga6–O266": 2.97, "In31–O112": 2.68, "Zn44–O264": 3.07, "Zn47–O266": 3.07, "Zn60–O129": 2.62, "Al141–O219": 2.53, "Al150–O199": 2.86, "Al151–O233": 2.42}}, {"eV_higher": 1.39, "net_spin_moment_mu_B": 0, "new_bonds_angstrom": {"Ga6–O258": 2.05, "Ga11–O264": 1.9, "Ga18–O129": 1.91, "In31–O218": 2.32, "In38–O266": 2.14, "Zn47–O105": 2.13, "Zn47–O268": 2.03, "Zn47–Se271": 2.83, "Zn60–O126": 2.06, "O73–Al151": 1.97, "O85–Se271": 1.77, "O112–Se271": 1.89, "O139–Al141": 2.07, "Al178–O199": 1.95}, "broken_bonds_angstrom": {"Ga13–O85": 2.79, "Ga18–O85": 3.01, "In31–O112": 3.21, "In38–O138": 3.32, "Zn44–O264": 3.23, "Zn47–O266": 3.93, "Zn53–O129": 2.91, "Zn60–O68": 2.62, "Zn60–O129": 3.28, "O82–Al149": 2.49, "Al141–O219": 2.52, "Al150–O199": 2.91, "Al151–O233": 2.43, "Al188–O229": 2.54}}, {"eV_higher": 1.83, "net_spin_moment_mu_B": 2, "new_bonds_angstrom": {"Ga6–O258": 1.9, "Ga11–O264": 1.94, "Ga18–O129": 2.28, "Zn44–O104": 2.08, "Zn47–O105": 2.13, "Zn47–O268": 2.04, "Zn47–Se271": 2.72, "Zn60–O126": 2.11, "O266–Se271": 1.72}, "broken_bonds_angstrom": {"Ga6–O266": 2.93, "In29–O104": 2.58, "Zn44–O264": 2.95, "Zn47–O266": 3.1, "Zn60–O129": 2.84}}]}, "charge +3": {"HSE06": [{"eV_higher": 0.64, "net_spin_moment_mu_B": 1, "new_bonds_angstrom": {"Ga6–O258": 1.9, "Ga11–O264": 1.93, "Zn44–O104": 2.1, "Zn47–O268": 2.08, "Zn47–Se271": 2.51, "O266–Se271": 1.78}, "broken_bonds_angstrom": {"Ga6–O266": 3.0, "Ga12–O268": 2.44, "Zn44–O264": 3.0, "Zn47–O266": 2.91}}], "r²SCAN": [{"eV_higher": 0.04, "net_spin_moment_mu_B": 1, "new_bonds_angstrom": {"Ga6–O258": 1.89, "Ga11–O264": 1.93, "Zn44–O104": 2.1, "Zn47–O240": 2.01, "Zn47–Se271": 2.45, "O266–Se271": 1.79}, "broken_bonds_angstrom": {"Ga6–O266": 3.18, "Zn44–O264": 3.04, "Zn47–O266": 3.12}}, {"eV_higher": 0.16, "net_spin_moment_mu_B": 1, "new_bonds_angstrom": {"Ga6–O258": 1.98, "Ga11–O264": 1.88, "In31–O218": 2.34, "In38–O266": 2.2, "Zn44–O104": 2.26, "Zn47–O105": 2.25, "Zn47–O268": 2.02, "Zn60–O126": 2.12, "O73–Al151": 1.97, "O82–Al176": 2.22, "O112–Se271": 1.89, "O139–Al141": 2.08, "Al178–O199": 1.95}, "broken_bonds_angstrom": {"Ga6–O266": 2.49, "In31–O112": 2.94, "In38–O138": 3.28, "Zn44–O264": 3.29, "Zn47–O266": 3.8, "Zn60–O68": 2.61, "Zn60–O129": 2.85, "O82–Al149": 2.66, "Al141–O219": 2.54, "Al150–O199": 2.92, "Al151–O233": 2.43}}, {"eV_higher": 0.23, "net_spin_moment_mu_B": 1, "new_bonds_angstrom": {"Ga6–O258": 2.06, "Ga11–Se271": 2.58, "Ga18–O129": 2.24, "Zn44–O104": 2.27, "Zn47–O105": 2.06, "Zn47–O268": 2.01, "Zn47–Se271": 2.49, "Zn60–O126": 2.13, "O82–Al176": 2.26, "O266–Se271": 1.76}, "broken_bonds_angstrom": {"Ga3–O266": 2.6, "In29–O104": 2.63, "In40–O105": 2.54, "Zn47–O266": 3.34, "Zn60–O129": 2.85, "O82–Al149": 2.59}}, {"eV_higher": 0.27, "net_spin_moment_mu_B": 1, "new_bonds_angstrom": {"Ga6–O258": 1.92, "Ga11–O264": 1.92, "Zn44–O104": 2.09, "Zn47–O204": 2.07, "Zn47–O240": 1.9, "Zn47–Se271": 2.63, "Zn60–O126": 2.24, "Al179–Se271": 2.61, "O266–Se271": 1.75}, "broken_bonds_angstrom": {"Ga6–O266": 2.97, "Zn44–O264": 3.03, "Zn47–O226": 2.94, "Zn47–O266": 3.72, "Zn60–O129": 2.47}}, {"eV_higher": 0.86, "net_spin_moment_mu_B": 1, "new_bonds_angstrom": {"Ga6–O258": 1.92, "Ga11–Se271": 2.51, "In31–O218": 2.37, "In38–O266": 2.12, "Zn47–O268": 2.01, "Zn47–Se271": 2.56, "O112–Se271": 1.88, "Al146–O213": 2.21}, "broken_bonds_angstrom": {"Ga6–O266": 2.86, "In31–O112": 3.21, "In38–O138": 3.38, "Zn47–O266": 3.66}}]}, "charge +2": {"HSE06": [{"eV_higher": 0.1, "net_spin_moment_mu_B": 0, "new_bonds_angstrom": {"Ga6–O258": 1.93, "Ga11–O264": 1.95, "Zn44–O104": 2.14, "Zn47–O268": 2.09, "Zn47–Se271": 2.36, "Al179–Se271": 2.56, "O266–Se271": 1.83}, "broken_bonds_angstrom": {"Ga6–O266": 2.96, "Ga12–O268": 2.35, "In40–O103": 2.87, "Zn44–O264": 2.97, "Zn47–O266": 2.95}}], "r²SCAN": [{"eV_higher": 0.07, "net_spin_moment_mu_B": 0, "new_bonds_angstrom": {"Ga6–O258": 1.92, "Ga11–O264": 1.95, "Zn44–O104": 2.13, "Zn47–O268": 2.11, "Zn47–Se271": 2.36, "Al146–O213": 2.23, "Al179–Se271": 2.56, "O266–Se271": 1.86}, "broken_bonds_angstrom": {"Ga6–O266": 3.05, "Ga12–O268": 2.32, "In40–O103": 2.83, "Zn44–O264": 2.99, "Zn47–O266": 2.94}}, {"eV_higher": 0.12, "net_spin_moment_mu_B": 0, "new_bonds_angstrom": {"Ga6–O258": 2.13, "Ga11–Se271": 2.48, "Zn47–O268": 1.97, "Zn47–Se271": 2.37, "Al179–Se271": 2.64, "O266–Se271": 1.8}, "broken_bonds_angstrom": {"Ga3–O266": 2.87, "Ga12–O268": 2.38, "In40–O103": 2.89, "Zn47–O266": 3.22}}, {"eV_higher": 0.46, "net_spin_moment_mu_B": 0, "new_bonds_angstrom": {"Ga6–O258": 2.11, "Ga11–O264": 2.01, "Ga11–Se271": 2.81, "In31–O218": 2.39, "In38–O266": 2.19, "Zn44–O104": 2.22, "Zn47–O268": 2.01, "Zn47–Se271": 2.49, "O112–Se271": 1.91}, "broken_bonds_angstrom": {"Ga12–O268": 2.33, "In31–O112": 3.1, "In38–O138": 3.21, "Zn44–O264": 3.1, "Zn47–O266": 3.39}}]}, "charge +1": {"r²SCAN": [{"eV_higher": 0.1, "net_spin_moment_mu_B": 1, "new_bonds_angstrom": {"Ga11–Se271": 2.36, "Zn47–O268": 2.0, "Zn47–Se271": 2.35, "O82–Al176": 2.24, "Al179–Se271": 2.58}, "broken_bonds_angstrom": {"Ga12–O268": 2.37, "Zn47–O266": 3.13, "O82–Al149": 2.63}}, {"eV_higher": 0.14, "net_spin_moment_mu_B": 1, "new_bonds_angstrom": {"Ga11–Se271": 2.37, "Zn47–O204": 2.13, "Zn47–O240": 1.94, "Zn47–Se271": 2.43, "O82–Al176": 2.24, "Al179–Se271": 2.69, "Al192–Se271": 2.78}, "broken_bonds_angstrom": {"Zn47–O226": 2.94, "Zn47–O266": 3.96, "O82–Al149": 2.66}}, {"eV_higher": 0.17, "net_spin_moment_mu_B": 1, "new_bonds_angstrom": {"Ga6–O258": 2.2, "Ga11–O264": 2.07, "Ga11–Se271": 2.61, "In38–O266": 2.33, "Zn44–O104": 2.27, "Zn47–O268": 1.98, "Zn47–Se271": 2.37, "Al179–Se271": 2.51}, "broken_bonds_angstrom": {"Ga12–O268": 2.36, "In38–O138": 2.99, "Zn44–O264": 3.0, "Zn47–O266": 3.38}}, {"eV_higher": 0.36, "net_spin_moment_mu_B": 1, "new_bonds_angstrom": {"Ga6–O258": 1.94, "Ga11–Se271": 2.34, "Ga14–O266": 1.92, "Zn47–O105": 2.18, "Zn47–O268": 2.02, "Zn47–Se271": 2.41, "Zn60–O126": 2.24, "O82–Al176": 2.01, "O105–Al153": 2.11, "Al146–O213": 2.19, "Al163–O254": 2.28}, "broken_bonds_angstrom": {"Ga6–O266": 3.71, "Ga14–O138": 2.57, "In40–O105": 3.17, "Zn47–O266": 3.14, "Zn60–O129": 2.52, "O82–Al149": 2.63}}]}, "charge 0": {"r²SCAN": [{"eV_higher": 0.05, "net_spin_moment_mu_B": 0, "new_bonds_angstrom": {"Ga6–O258": 2.22, "Ga11–Se271": 2.31, "In38–O266": 2.3, "Zn47–O268": 2.0, "Zn47–Se271": 2.32, "O82–Al176": 2.16, "Al179–Se271": 2.53}, "broken_bonds_angstrom": {"Ga12–O268": 2.39, "In38–O138": 2.86, "Zn47–O266": 3.53, "O82–Al149": 2.7}}, {"eV_higher": 0.16, "net_spin_moment_mu_B": 0, "new_bonds_angstrom": {"Ga6–O258": 1.99, "Ga11–Se271": 2.33, "In25–O264": 2.31, "In37–O218": 2.35, "In38–O266": 2.06, "In39–O117": 2.21, "Zn44–O104": 2.15, "Zn47–O268": 2.01, "Zn47–Se271": 2.33, "Al179–Se271": 2.59}, "broken_bonds_angstrom": {"Ga6–O266": 2.91, "In22–O65": 3.07, "In25–O229": 3.15, "In31–O117": 2.56, "In37–O100": 3.08, "In38–O104": 2.9, "In38–O138": 3.74, "In39–O72": 3.3, "Zn44–O264": 3.15, "Zn47–O266": 3.72}}]}}, "binding_energy_in_a_second_code_eV": {"about": "r²SCAN single points on the same structures, against a free Se atom, with both cells in charge 0 and no correction for their images.", "VASP 6.6.1": 2.12, "our DFT code": 2.2}, "run_times": ["r²SCAN relaxation in our DFT code, 77 runs (269 to 270 atoms): 71 to 1,309 s each on 16 vCPUs (AMD EPYC, Intel Xeon, Intel Xeon 6975P-C).", "search of the defect's forms with the learned potential PET-MAD, 4 runs (269 to 270 atoms): 210 to 347 s each on 16 vCPUs (AMD EPYC, Intel Xeon).", "r²SCAN single point with a search for lower states in our DFT code, 13 runs (269 to 270 atoms): 135 to 895 s each on 16 vCPUs (AMD EPYC, Intel Xeon).", "r²SCAN rough single points on the proposed forms in our DFT code, 9 runs (269 to 270 atoms): 45 to 168 s each on 16 vCPUs (AMD EPYC, Intel Xeon).", "relaxations with a learned potential, and not DFT, 18 runs (269 to 270 atoms): 7 to 20 s each on one shared H100.", "HSE06 relaxation in our DFT code, 4 runs (269 to 270 atoms): 19 to 32 s each on one H200.", "HSE06 single point with a search for lower states in our DFT code, 4 runs (269 to 270 atoms): 35 to 48 s each on one H200.", "HSE06 relaxation in our DFT code, 9 runs (269 to 270 atoms): 20 to 92 s each on one H100.", "HSE06 single point with a search for lower states in our DFT code, 6 runs (269 to 270 atoms): 41 to 58 s each on one H100.", "HSE06 relaxation in our DFT code, 2 runs (270 atoms): 959 to 1,771 s each on 16 vCPUs (AMD EPYC, Intel Xeon).", "HSE06 relaxation in our DFT code (270 atoms): 996 s on 32 vCPUs (Intel Xeon).", "HSE06 single point with a search for lower states in our DFT code, 2 runs (270 atoms): 1,590 to 2,000 s each on 32 vCPUs (Intel Xeon).", "r²SCAN single point with a search for lower states in our DFT code (270 atoms): 17 s on one H100.", "HISS single point with a search for lower states in our DFT code, 2 runs (269 atoms): 52 to 53 s each on one H200.", "HISS single point with a search for lower states in our DFT code, 4 runs (269 to 270 atoms): 54 to 71 s each on one H100.", "TASK single point with a search for lower states in our DFT code, 9 runs (269 to 270 atoms): 129 to 353 s each on 16 vCPUs (AMD EPYC, Intel Xeon).", "HISS single point with a search for lower states in our DFT code, 5 runs (270 atoms): 798 to 1,705 s each on 32 vCPUs (AMD EPYC, Intel Xeon).", "TASK single point with a search for lower states in our DFT code, 2 runs (270 atoms): 14 to 15 s each on one H100.", "r²SCAN relaxation in our DFT code (270 atoms): 19 s on one H100."]}